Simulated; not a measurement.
{"formula": "La2RhAgAu", "space_group": "P2_1/m", "property": "Mössbauer parameters", "of": {"nucleus": "197Au"}, "method": {"name": "r²SCAN", "program": "dft", "known_error": "Those of linear gold(I) were 11 to 38% too small, and those of square-planar gold(III) up to 1.9 mm/s off, most of all where the measured one is near zero."}, "notes": ["Spin–orbit coupling is left out, which can move the gradients at and beside Au. In our tests it moved some heavy elements' by next to nothing, and Bi's in Bi₂Se₃ by over half.", "The line was fitted to shifts from −1.47 to +2.45 mm/s, so one outside that range may be further off."], "values": {"sites": {"Au": {"isomer_shift_mm_per_s": null, "quadrupole_splitting_mm_per_s": -2.43, "Vzz_1e21_V_per_m2": -21.5, "asymmetry": 0.63, "Vzz_axis": "along c"}}}, "structure": {"cell": {"a": 7.708, "b": 4.213, "c": 8.126, "beta": 111.47}, "sites": [["La", "2e", 0.0222, 0.25, 0.2158], ["La", "2e", 0.6386, 0.25, 0.3735], ["Rh", "2e", 0.1081, 0.25, 0.6069], ["Ag", "2e", 0.3562, 0.25, 0.9555], ["Au", "2e", 0.6831, 0.25, 0.8081]], "relaxed_in": "r²SCAN", "starting_structure": "a calculated one from the Alexandria database"}, "ground_state": {"method": "r²SCAN", "program": "dft", "energy_above_hull_meV_per_atom": 33, "magnetic_order": "none"}, "notes_on_the_results": {"notes": ["The parameters are for atoms at rest. Velocities are for the γ ray of 77.3 keV. The splitting has the sign of eQVzz, for the ground level's tabulated quadrupole moment Q of +547 mb (Stone, IAEA, INDC(NDS)-0833, 2021).", "At Au the isomer shift comes out as +6.82 mm/s.", "By Löwdin's projections in the DFT code, Au's d orbitals hold 9.64 electrons, and dxy + dx²−y² − (dxz + dyz)/2 − dz² is −0.02, with z along the axis of Vzz. These counts move charge from anions to cations, so they compare only between sites with like neighbours, and to about 0.03 electron. A positive imbalance makes Vzz more positive, but uneven p orbitals, which aren't counted, often outweigh it.", "The isomer shift is against a source in Pt, from the density at the nucleus by a straight line that is fitted to the measured shifts of 12 sites. It misses those by nearly a fifth of their range, so the shift isn't given as a value."]}, "run_times": {"this_property": ["r²SCAN single point with electric field gradients (10 atoms, 1,620 k-points): 1.8 min on 16 vCPUs (Intel Xeon).", "r²SCAN single point with electric field gradients on a coarser k-mesh as a check (10 atoms, 784 k-points): 4.4 min on 4 vCPUs (Intel Xeon).", "r²SCAN single point (10 atoms, 360 k-points): 24 s on 16 vCPUs (AMD EPYC).", "Together these used 52 vCPU-minutes."]}}